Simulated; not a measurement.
{"formula": "CeMg3", "space_group": "Fm-3m", "property": "altermagnetism and spin splitting", "method": {"name": "r²SCAN", "program": "dft", "known_error": "Its classing of a given order agreed with a second analysis for all 137 antiferromagnets in our tests, so it is as sure as the calculated order and structure."}, "notes": ["These values belong to the calculated collinear order, which may well not be the real one, and another order would have others.", "The remaining notes are on the crystal's structure and ground state.", "r²SCAN leaves the 4f electron of trivalent Ce at the Fermi level, which can make an insulator a metal. A partly filled 4f shell has several states in r²SCAN, and a calculation can end in one that is up to 0.1 eV per atom above the lowest.", "r²SCAN can give a metal moments that are too large, or that the real one lacks, and can choose the wrong order."], "caution": "The crystal's structure or ground state is in some doubt; see the notes after the results.", "structure": {"cell": {"a": 7.428}, "sites": [["Ce", "4a", 0, 0, 0], ["Mg", "4b", 0.5, 0.5, 0.5], ["Mg", "8c", 0.25, 0.25, 0.25]], "relaxed_in": "r²SCAN", "starting_structure": "a measured one from the Crystallography Open Database"}, "values": {"is_altermagnet": false, "largest_spin_moment_within_a_sphere_μB": 1.13}, "measured": ["Measured: ordered moment 0.59 μB (cubic BiF3-type, powder, for Ce, neutron diffraction).", "Measured: ordered moment 0.59 μB (DO3 type, for Ce, 2 K, neutron diffraction)."], "ground_state": {"method": "r²SCAN", "program": "dft", "energy_above_hull_meV_per_atom": 0, "magnetic_order": "antiferromagnetic", "kind_of_order_is_decided_in_this_method": false}, "notes_on_the_results": {"notes": ["In the calculated order, spins are opposed in 2/3 of the Ce–Ce pairs at 5.25 Å and in none at 7.43 Å. The real crystal's pattern can be another.", "It isn't an altermagnet, since a translation takes one spin's atoms to the other's, which makes the two spins' bands the same at every k-point. None of the orders that were searched is one.", "The remaining notes are on the crystal's structure and ground state.", "Learned potentials relaxed some other structures of this formula and put them higher, and DFT didn't calculate them, so one may still be lower.", "The magnetic order is undecided, since the states that were compared may fill their orbitals differently."]}}